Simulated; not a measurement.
{"formula": "Ca2NiGe2", "space_group": "C2/m", "property": "plasma frequency and Fermi velocity", "method": {"name": "r²SCAN", "program": "The DFT code and BoltzTraP2 26.3.1", "known_error": "In our tests on 28 metals, its plasma frequencies missed the measured ones by 13% in the median and were mostly too high, most of all in the magnets Fe and FeSn, at 1.7 and 2.6 times the measured."}, "notes": ["BoltzTraP2 interpolated the bands from 796 irreducible k-points. The sums over the Fermi surface are at 300 K, without spin–orbit coupling. The plasma frequency is Drude's, unscreened. All electrons are taken to have one mean free path λ, which isn't calculated. Correlations that make electrons heavier are left out."], "values": {"plasma_frequency_eV": 3.17, "rms_fermi_velocity_1e5_m_per_s": 4.29, "resistivity_times_mean_free_path_1e-16_ohm_m2": 22.8, "lowest_plasma_frequency_eV": 2.2, "highest_plasma_frequency_eV": 4.25, "resistivity_times_mean_free_path_along_best_axis_1e-16_ohm_m2": 13.5, "resistivity_times_mean_free_path_along_worst_axis_1e-16_ohm_m2": 41.2}, "structure": {"cell": {"a": 10.699, "b": 4.266, "c": 10.323, "beta": 118.71}, "sites": [["Ca", "4i", 0.0026, 0, 0.3316], ["Ca", "4i", 0.1874, 0, 0.1084], ["Ni", "4i", 0.2776, 0, 0.642], ["Ge", "4i", 0.3382, 0, 0.4384], ["Ge", "4i", 0.4919, 0, 0.1221]], "relaxed_in": "r²SCAN", "starting_structure": "a calculated one, made by putting other elements into a structure from the Materials Project or the Crystallography Open Database and relaxing it with the learned potential PET-OMat"}, "ground_state": {"method": "r²SCAN", "program": "dft", "energy_above_hull_meV_per_atom": 17, "magnetic_order": "none"}, "notes_on_the_results": {"notes": ["The plasma frequency is 4.25 eV along b, 2.69 at 8° from the normal to the bc plane and 2.20 at 8° from c, with a root mean square of 3.17. On their own k-mesh, these sums have 0.43 states per eV and atom at the Fermi level.", "The resistivity times λ is 13.5 × 10⁻¹⁶ Ω m² along b, 30.3 at 16° from the normal to the bc plane and 41.2 at 16° from c, with a harmonic mean of 22.8."]}, "run_times": {"this_property": ["r²SCAN single point with band energies, 5 runs (10 atoms, 240 k-points): from 12 s (bands at 128 k-points) to 27 s (bands at 320 k-points) on 16 vCPUs (AMD EPYC), summing to 1.8 min.", "BoltzTraP2, band interpolation and Boltzmann transport, 3 runs (10 atoms, 5 bands): from 3 s (128 irreducible k-points) to 4 s (796 irreducible k-points) on 4 vCPUs (AMD EPYC), summing to 10 s.", "Together these used 29 vCPU-minutes."]}}